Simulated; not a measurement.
{"formula": "GeAsSe", "space_group": "Pnna", "property": "a dopant's or impurity's charge states, levels and formation energy", "of": {"defect": "interstitial Cu"}, "series": ["Guests between the atoms in GeAsSe (Pnna)", "Cu between the atoms in different crystals"], "results": {"r²SCAN+rVV10": {"method": {"name": "r²SCAN+rVV10 supercell at one k-point, searched from several starting structures in PBEsol, with more supplied afterwards, corrected for its size, and set against HSE06's band edges", "program": "VASP 6.6.1 for the supercells and the alignment of the band edges, and our DFT code for the host's permittivities, gap in HSE06 and competing phases, with our own scripts for the search, the relaxations and the size correction", "known_error": "As it's run here, against 10 measured levels of interstitials (all in Si or Ge), this method was 0.08 eV off on average, or 7% of the gap (18% at worst), where guessing mid-gap is 27% off. Any that it didn't find in the gap (2) count as at its edge. That passed our mark. The tests of the method as it's run here weren't blind: the calculation, and our rules for which values count, were refined after results on those cases had been seen, though nothing was fitted to them. Formation energies were checked only for 8 interstitial 3d metals in Si, and were 0.43 eV (16%) from measured ones on average, and mostly too low.", "formation_energies": "They are VASP's, all shifted by under 0.01 eV, which is our DFT code's difference from it on single points at a charge of +1, each with its own elements. That is because VASP's PAW files here are lighter."}, "values": {"host_band_gap_in_HSE06_eV": 2.27, "stable_charges": [1, -1], "transition_levels": [{"charges": "+1/-1", "above_valence_band_eV": 1.76, "below_conduction_band_eV": 0.51}], "formation_energy_with_fermi_level_at_valence_band_top_eV": {"+2": -0.25, "+1": -0.54, "0": 1.38, "-1": 2.98}, "formation_energy_with_fermi_level_in_mid_gap_eV": 0.59, "growth_for_these_energies": {"favours_the_defect": "most", "chemical_potentials_from_elements_at_0_K_eV": {"Cu": -0.15}, "in_equilibrium_with": ["solid CuGeAsSe (structure from our own calculations)"]}}, "bader_charges": {"method": "Bader's partition of r²SCAN+rVV10's density in our DFT code, on VASP's structures and spins, in units of e. They are usually much smaller than formal charges.", "by_the_cell's_charge": {"+1": {"guest": 0.44, "nearest_neighbours": [{"element": "Se", "count": 4, "mean_charge": -0.57, "in_the_perfect_crystal": -0.56}]}, "−1": {"guest": 0.23, "nearest_neighbours": [{"element": "Ge", "count": 1, "mean_charge": 0.52, "in_the_perfect_crystal": 0.72}, {"element": "As", "count": 2, "mean_charge": -0.22, "in_the_perfect_crystal": -0.15}, {"element": "Se", "count": 2, "mean_charge": -0.63, "in_the_perfect_crystal": -0.56}]}}}, "second_code": {"method": "Our DFT code repeated the stable states in r²SCAN+rVV10 as single points on VASP's structures and spins, with its own PAW files and its own energies of the elements. It then searched each for a lower electronic state, with the spin free and the atoms held. The structures, the band edges, any change in a larger supercell and any hydrogen-like estimate are taken from the first calculation, so those aren't checked.", "levels_above_valence_band": {"(+1/−1)": {"VASP_eV": 1.76, "dft_eV": 1.76, "difference_as_percent_of_the_gap": 0.0}}, "formation_energy_from_the_elements_in_mid_gap": {"VASP_eV": 0.44, "dft_eV": 0.44, "difference_as_percent": 0.0}, "search_by_charge": {"+1": "It found no state more than 0.05 eV lower.", "−1": "It found no state more than 0.05 eV lower."}}}, "HSE06": {"method": {"name": "HSE06 supercell at one k-point, with the atoms relaxed from where r²SCAN+rVV10 left them after a search in PBEsol, and from the structures that were supplied afterwards, and corrected for its size", "program": "Our DFT code, after the semilocal runs in VASP 6.6.1, with our own scripts for the search, the relaxations and the size correction", "known_error": "As it's run here, against 9 measured levels of interstitials (all in Si or Ge), this method was 0.13 eV off on average, or 12% of the gap (28% at worst), where guessing mid-gap is 26% off. Any that it didn't find in the gap (2) count as at its edge. That missed our pass mark, since it lacked over a fifth of the levels. It gave no value for 1 more. The tests of the method as it's run here weren't blind: the calculation, and our rules for which values count, were refined after results on those cases had been seen, though nothing was fitted to them."}, "values": {"host_band_gap_eV": 2.29, "stable_charges": [1, -1], "transition_levels": [{"charges": "+1/-1", "above_valence_band_eV": 1.87, "below_conduction_band_eV": 0.42}]}}, "DD-RSH-CAM": {"method": {"name": "DD-RSH-CAM supercell at one k-point, with the atoms relaxed from where r²SCAN+rVV10 left them after a search in PBEsol, and from the structures that were supplied afterwards, and corrected for its size", "program": "Our DFT code, after the semilocal runs in VASP 6.6.1, with our own scripts for the search, the relaxations and the size correction", "known_error": "As it's run here, against 9 measured levels of interstitials (all in Si or Ge), this method was 0.23 eV off on average, or 20% of the gap (54% at worst), and mostly too high, where guessing mid-gap is 26% off. Any that it didn't find in the gap (2) count as at its edge. That missed our pass mark, since it lacked over a fifth of the levels. It gave no value for 1 more. The tests of the method as it's run here weren't blind: the calculation, and our rules for which values count, were refined after results on those cases had been seen, though nothing was fitted to them."}, "values": {"host_band_gap_eV": 2.46, "stable_charges": [1, -1], "further_charges_may_be_stable": true, "transition_levels": [{"charges": "+1/-1", "above_valence_band_eV": 2.06, "below_conduction_band_eV": 0.4}]}}}, "formation_energy_from_the_elements_in_mid_gap": {"about": "The guest comes from its element at 0 K, and any atom that it replaces returns to its own, so no compound limits their chemical potentials. The Fermi level is in the middle of HSE06's gap, and each method has its own lowest charge there. The elements have r²SCAN's structures and magnetic orders in each method, but for weak moments and moves worth under 0.05 eV, and any change that r²SCAN found in a larger supercell is added in each. Unless it's noted otherwise, the r²SCAN and rev-vdW-DF2 values are VASP's, shifted by our DFT code's difference from it on single points in r²SCAN. The HSE06 value comes from the same code and supercells as its levels, with no dispersion forces. The rev-vdW-DF2 value comes from single points in VASP on r²SCAN's structures and spins, at each charge within 0.5 eV of the lowest in r²SCAN. HSE06's and rev-vdW-DF2's formation energies haven't been checked against measurements.", "r²SCAN+rVV10": {"program": "VASP, shifted towards our DFT code", "charge": 1, "energy_eV": 0.44}, "HSE06": {"program": "our DFT code", "charge": 1, "energy_eV": 0.18, "by_charge_with_fermi_level_at_valence_band_top_eV": {"+1": -0.96, "−1": 2.79}}, "rev-vdW-DF2": {"program": "VASP, shifted towards our DFT code", "charge": 1, "energy_eV": 0.27}, "agreement": {"on_the_sign": "they agree", "spread_eV": 0.26, "spread_as_percent_of_the_mean_size": 88}}, "explaining_quantities": {"about": "These are for the first supercell, and the charges that came out stable, except those whose energy is only an estimate. Each functional relaxes from the last one's structure, and stops once it's predicted to gain under 8 meV more (16 in r²SCAN, after its first step), so distances may be a few hundredths of an Å off its own minimum, or still the last one's. One k-point can split bonds that should be equal, by as much as 6% for a soft centre in a narrow gap, and so a splitting of that size doesn't show a real distortion. A guest's move off its site may be false too. Orbitals are Kohn–Sham ones at the supercell's one k-point, which misses the band edges, and count from that functional's own valence-band top with no correction for the cell's charge, so they aren't transition levels. The nearest atoms needn't all be bonded.", "host_band_edges_on_r²SCAN+rVV10's_structure_with_the_mean_potentials_aligned": {"r²SCAN+rVV10": {"valence_band_top_eV": 0.0, "conduction_band_bottom_eV": 1.8}, "HSE06": {"valence_band_top_eV": -0.23, "conduction_band_bottom_eV": 2.04}}, "host_static_permittivity_in_r²SCAN_principal_values": [7.4, 12.0, 12.9], "r²SCAN+rVV10": {"moments_and_shares": "within VASP's atomic spheres", "by_charge": {"+1": {"nearest_atoms_Å": {"Se": [2.34, 2.36, 2.55, 2.56]}, "largest_move_of_a_host_atom_Å": 0.14, "the_cell's_moment_μB": 0, "highest_filled_orbital": {"eV": -0.02, "percent_on_the_guest": 22}, "lowest_empty_orbital": {"eV": 1.92, "percent_on_the_guest": 2}}, "-1": {"no_atom_moved_in_this_functional": true, "nearest_atoms_Å": {"As": [2.31, 2.53], "Se": [2.44, 2.45], "Ge": [2.47]}, "largest_move_of_a_host_atom_Å": 2.13, "the_cell's_moment_μB": 0, "highest_filled_orbital": {"eV": 0.52, "percent_on_the_guest": 15}, "lowest_empty_orbital": {"eV": 1.99, "percent_on_the_guest": 1}}}}, "HSE06": {"moments_and_shares": "Hirshfeld's and Voronoi's, in our DFT code", "by_charge": {"+1": {"nearest_atoms_Å": {"Se": [2.37, 2.38, 2.58, 2.59]}, "largest_move_of_a_host_atom_Å": 0.15, "the_cell's_moment_μB": 0, "highest_filled_orbital": {"eV": -0.11, "percent_on_the_guest": 5}, "lowest_empty_orbital": {"eV": 2.43, "percent_on_the_guest": 1}}, "-1": {"nearest_atoms_Å": {"As": [2.33, 2.56], "Se": [2.44, 2.48], "Ge": [2.47]}, "largest_move_of_a_host_atom_Å": 2.1, "the_cell's_moment_μB": 0, "highest_filled_orbital": {"eV": 0.55, "percent_on_the_guest": 6}, "lowest_empty_orbital": {"eV": 2.5, "percent_on_the_guest": 0}}}}, "DD-RSH-CAM": {"moments_and_shares": "Hirshfeld's and Voronoi's, in our DFT code", "by_charge": {"+1": {"nearest_atoms_Å": {"Se": [2.42, 2.42, 2.61, 2.62]}, "largest_move_of_a_host_atom_Å": 0.17, "the_cell's_moment_μB": 0, "highest_filled_orbital": {"eV": -0.15, "percent_on_the_guest": 1}, "lowest_empty_orbital": {"eV": 2.58, "percent_on_the_guest": 1}}, "-1": {"nearest_atoms_Å": {"As": [2.35, 2.6], "Se": [2.47, 2.52], "Ge": [2.5]}, "largest_move_of_a_host_atom_Å": 2.1, "the_cell's_moment_μB": 0, "highest_filled_orbital": {"eV": 0.57, "percent_on_the_guest": 5}, "lowest_empty_orbital": {"eV": 2.65, "percent_on_the_guest": 0}}}}}, "structure": {"host": {"relaxed_in": "r²SCAN+rVV10", "relaxed_by": "our DFT code", "cell": {"a": 5.086, "b": 10.189, "c": 11.909}, "sites": [["Ge", "4c", 0.25, 0, 0.2344], ["Ge", "4d", 0.7054, 0.25, 0.25], ["As", "8e", 0.0785, 0.5855, 0.8689], ["Se", "8e", 0.0714, 0.6565, 0.3899]], "starting_structure": "a measured one from the Crystallography Open Database"}, "defect_in_r²SCAN+rVV10": {"supercell_vectors_Å": [[10.172, 0.0, 0.0], [0.0, 10.189, 0.0], [0.0, 0.0, 11.909]], "the_16_nearest_atoms_from_the_guest_by_charge_Å": {"+1": [["Se", -1.56, 1.51, 0.89], ["Se", 1.59, -1.51, 0.85], ["Se", -0.79, -1.6, -1.81], ["Se", 0.78, 1.65, -1.79], ["Ge", 0.0, 0.03, -3.35], ["Ge", -2.54, -0.05, 2.43], ["Ge", 2.56, 0.03, 2.42], ["Ge", 0.21, -2.56, 2.56], ["Ge", -0.17, 2.55, 2.6], ["Se", -3.38, -1.64, 0.89], ["Se", 3.43, 1.61, 0.92], ["As", 0.87, 0.86, 4.03], ["As", -0.87, -0.92, 4.03], ["As", 0.91, 4.2, 1.14], ["As", -0.83, -4.26, 1.13], ["Se", 4.16, -1.57, -1.73]], "-1": [["As", -1.33, 0.59, 1.79], ["Se", 1.11, 1.64, -1.41], ["Se", -0.63, -1.73, -1.62], ["Ge", 1.87, -0.79, -1.4], ["As", 1.89, -1.1, 1.27], ["Ge", -2.36, 2.21, 0.32], ["Ge", -1.86, -2.74, 0.16], ["Ge", 2.72, 2.31, 0.23], ["As", -3.03, -1.19, 1.69], ["Se", 1.4, 3.31, 1.95], ["As", 3.75, 0.51, 1.55], ["Se", -0.44, -3.71, 1.82], ["Se", -3.76, 1.29, -1.41], ["As", -1.28, 3.89, -1.12], ["Ge", 3.21, -2.92, 0.31], ["Se", -1.25, 1.3, -4.08]]}}}, "notes": {"on all the methods": ["Charges from +3 to −1 were calculated, in a supercell of 48 atoms whose images lie 10.2 Å apart. There, at one mean-value k-point, away from Γ, VASP relaxed 79 defect structures with PBEsol, and then, with r²SCAN+rVV10, the best at each charge that the defect held. A relaxation stops, often at its first step in the second functional, once it is predicted to gain under 4 meV more in the first or 8 meV in the second (16 after its first step), and that gain is counted. One that runs out of steps may have up to 50 meV left. The size correction (after Kumagai and Oba) uses a static permittivity of 7.4 to 12.9 by axis. Of the structures in PBEsol, 48 began from random places, at charges of +2, +1, 0 and −1, and 14 of these came to no usable end. Where PBEsol left other forms near the best there, the lowest few were relaxed in r²SCAN+rVV10 too. That stage found no clearly lower state that is counted. After all that, one more structure was supplied, since other runs of ours suggested a lower state or a further stable charge. At −1 there was one that we had reached by relaxations, at this charge or others, from a starting structure with the guest in a host atom's place and that atom beside it. That one was relaxed in r²SCAN+rVV10 in the first supercell. That lowered r²SCAN+rVV10's own state by 0.27 eV at −1. Each form that we had reached so was also tried in PBEsol at any nearby charge where it seemed promising, and only the best were supplied.", "With r²SCAN+rVV10, VASP also ran the states that are stable or nearly so in a larger supercell, of 96 atoms whose images lie 14.4 Å apart, but at a charge of −1, a carrier that was held in the first cell didn't stay localised there by our test, which can be too strict. So they all keep the first cell's energies, of which that state's is less sure than usual.", "But for what was supplied, only its likeliest places and some random ones were calculated, so a lower one may have been missed.", "A guest that takes a host atom's site, and leaves that atom between the others, can count as this defect too, but the search often misses such forms. The values aren't compared with those of the two as separate defects, which may cost less.", "At a charge of −1 it has in effect taken one Ge's site in the first supercell, so the atom without a site is the host's.", "Only the nearest neighbours are listed, so longer bonds may be left out.", "Every value leaves out spin–orbit coupling, which in r²SCAN+rVV10 narrows the host's gap by 0.02 eV (1%).", "The host was relaxed with its symmetry kept. On a coarser k-mesh that both codes took, VASP's gap with the supercell's PAW files differs from our DFT code's in HSE06 by −0.019 eV (−0.8%), and in DD-RSH-CAM by −0.036 eV (−1.5%).", "DD-RSH-CAM's share of exact exchange comes from the electronic permittivity in r²SCAN, and wasn't made self-consistent. Fitted to the screening in the random-phase approximation on r²SCAN's bands, its inverse range is 1.19 Å⁻¹.", "The search can still miss a lower structure. In 91 settled defects of a random sample, twelve further random starting structures at each charge that they held lowered the least energy at some Fermi level by over 0.1 eV in 11, in r²SCAN's first supercell. The median of those falls was 0.4 eV (17% of the gap), and the largest 1.9 eV. Counting unstable charges too, 27 of 424 states fell by over 0.1 eV. This record's values include no such further random structures.", "To scale any error here, 0.1 eV is 4.4% of this crystal's gap in HSE06. The tests and other runs of ours that the methods' notes cite mostly used earlier builds of the programs."], "on r²SCAN+rVV10": ["Aligned by the mean electrostatic potential, HSE06's valence-band top lies 0.23 eV below r²SCAN+rVV10's, and its conduction-band bottom 0.24 eV above r²SCAN+rVV10's, whose gap is 1.80 eV with the supercell's settings. Unless it is said below, a deep level stays put while those edges move, so its depth changes by that edge's shift.", "The level (+1/−1) takes more than one electron at once (negative U), and there the charge 0 lies 0.16 eV higher.", "At a charge of +1, it has 4 Se at 2.34 to 2.56 Å. At a charge of −1, it has 2 As at 2.31 to 2.53 Å, 2 Se at 2.44 Å and 1 Ge at 2.47 Å, and one Ge atom has moved 2.1 Å away from it.", "From its element at 0 K, whatever else that would form, it costs 0.15 eV less.", "The following capture's numbers are only for information, and aren't settled, since a carrier didn't stay localised in the larger supercell. At a charge of −1 the defect can capture a hole from the valence-band top, which frees 1.60 eV. The atoms then rearrange, by 32.5 amu^½ Å in mass-weighted distance, and give 0.83 eV to phonons, so the emission peaks at 0.77 eV. Of that relaxation, 0.04 eV is the correction for the cell's size, mostly for the ions' polarisation beyond it. The motion and its forces are only those within the cell. An atom moves by 1.5 Å or more, even to the nearest copy of the final structure. Any error in HSE06's gap passes into these energies. So this capture's relaxation may include a step from one well to another, which one pair of parabolas doesn't describe, and no phonon energy, Huang–Rhys factor, barrier or width is given. This capture is at the level (0/−1), 1.60 eV above the valence-band top and 0.67 eV below the conduction-band bottom. That isn't among the levels above, since the state at a charge of 0 misses being stable by 0.16 eV where it comes nearest. In that state, with one unpaired electron and 60% of the atoms' spin on two Ge and four As, it has 4 Se at 2.36 to 2.66 Å. The guest has a host atom's site at a charge of −1 but not at 0, so the zero-phonon line and any relaxation energy include that rearrangement, which a capture may not bring about.", "Where Cu has a partly filled d or f shell, its levels are less sure, since r²SCAN misplaces such a shell.", "With the Fermi level less than 0.54 eV above the valence-band top its energy is below zero, so it would form until it had pushed the Fermi level back.", "At a charge of +3 and +2, where it isn't stable, the last carriers may be the band's own, which only so small a cell holds near the defect.", "The chemical potentials rest on energies at 0 K in r²SCAN+rVV10, by our DFT code, of the elements, the host and any competing phases, each relaxed within its symmetry and searched for lower magnetic states in small cells. Those phases were picked from lists of known and predicted crystals by earlier calculations and learned potentials' estimates, so one may have been missed. Unmeasured cells that seem to be only the host with a little of the guest weren't counted.", "The potentials depend on a compound of which our lists have no measured structure. If it isn't really so stable, the defect would usually cost less."], "on HSE06": ["Our DFT code then relaxed the perfect cell and six of the defect's structures in HSE06, on the same lattice but without dispersion forces. The perfect cell's atoms moved by up to 0.03 Å, which gained 0.04 eV, and the defect's structures were given the same moves beforehand. The valence-band top and the gap of 2.29 eV are HSE06's by our DFT code for the crystal's own cell, whose atoms were relaxed likewise, but on a k-mesh and with its symmetry kept. That widened the gap by 0.02 eV.", "At each structure's end our DFT code searched for a lower electronic state, with the net spin free. The atoms were held in that search, so it can miss a state that is lower only once they have moved. For the states that count it found none more than 0.03 eV lower.", "Last, this hybrid relaxed the defect straight from each supplied structure. At −1 that gave the state that counts, whose gain on relaxing is from there.", "As the Fermi level rises through the gap, the defect's charge goes from +1 to −1. (+1/−1) lies 1.87 eV above the valence-band top and 0.42 eV below the conduction-band bottom. It takes more than one electron at once (negative U), and there the charge 0 lies 0.20 eV higher.", "Counting from the valence-band top, the study from r²SCAN+rVV10's energies, in HSE06's gap of 2.27 eV on r²SCAN's structure, has (+1/−1) at 1.76 eV.", "At a charge of +1, it has 4 Se at 2.37 to 2.59 Å. At a charge of −1, it has 2 As at 2.33 to 2.56 Å, 2 Se at 2.44 to 2.48 Å and 1 Ge at 2.47 Å, and one Ge atom has moved 2.1 Å away from it.", "In HSE06 some of the charge is in a band at a charge of +3, so that state is left out.", "The defect's own relaxation in HSE06 gained 0.02 eV at +2, 0.04 eV at +1, 0.02 eV at 0 and 0.03 eV at −1.", "The following capture's numbers are only for information, and aren't settled, since one of its two states isn't counted as stable. At a charge of −1 the defect can capture a hole from the valence-band top, which frees 1.67 eV. The atoms then rearrange, by 32.4 amu^½ Å in mass-weighted distance, and give 0.95 eV to phonons, so the emission peaks at 0.72 eV. Of that relaxation, 0.04 eV is the correction for the cell's size, mostly for the ions' polarisation beyond it. The motion and its forces are only those within the cell. An atom moves by 1.5 Å or more, even to the nearest copy of the final structure. Any error in HSE06's gap passes into these energies. So this capture's relaxation may include a step from one well to another, which one pair of parabolas doesn't describe, and no phonon energy, Huang–Rhys factor, barrier or width is given. This capture is at the level (0/−1), 1.67 eV above the valence-band top and 0.62 eV below the conduction-band bottom. That isn't among the levels above, since the state at a charge of 0 misses being stable by 0.20 eV where it comes nearest. In that state, with one unpaired electron and 56% of the atoms' spin on four As and two Ge, it has 4 Se at 2.37 to 2.68 Å. The guest has a host atom's site at a charge of −1 but not at 0, so the zero-phonon line and any relaxation energy include that rearrangement, which a capture may not bring about.", "Where Cu has a partly filled d or f shell, its levels are less sure, since its starting structures and spins come mostly from semilocal functionals, and a hybrid too can misplace such a shell."], "on DD-RSH-CAM": ["Our DFT code then relaxed the perfect cell and six of the defect's structures in DD-RSH-CAM, on the same lattice but without dispersion forces. The perfect cell's atoms moved by up to 0.02 Å, which gained 0.03 eV, and the defect's structures were given the same moves beforehand. The valence-band top and the gap of 2.46 eV are DD-RSH-CAM's by our DFT code for the crystal's own cell, whose atoms were relaxed likewise, but on a k-mesh and with its symmetry kept. That widened the gap by 0.01 eV. DD-RSH-CAM's share of exact exchange falls from 100% at short range to 12% at long range, which is the inverse of the crystal's electronic permittivity, and is half way between at 0.4 Å.", "At each structure's end our DFT code searched for a lower electronic state, with the net spin free. The atoms were held in that search, so it can miss a state that is lower only once they have moved. For the states that count it found none more than 0.03 eV lower.", "Last, this hybrid relaxed the defect straight from each supplied structure. At −1 that gave the state that counts, whose gain on relaxing is from there.", "As the Fermi level rises through the gap, the defect's charge goes from +1 to −1. (+1/−1) lies 2.06 eV above the valence-band top and 0.40 eV below the conduction-band bottom. It takes more than one electron at once, but there the charge 0 lies 0.08 eV higher, so near that a negative U isn't shown.", "Counting from the valence-band top, the study from r²SCAN+rVV10's energies, in HSE06's gap of 2.3 eV, has (+1/−1) at 1.76 eV. That puts (+1/−1) 0.51 eV below HSE06's conduction-band bottom.", "At a charge of +1, it has 4 Se at 2.42 to 2.62 Å. At a charge of −1, it has 2 As at 2.35 to 2.60 Å, 2 Se at 2.47 to 2.52 Å and 1 Ge at 2.50 Å, and one Ge atom has moved 2.1 Å away from it.", "In DD-RSH-CAM some of the charge is in a band at a charge of +3, so that state is left out.", "The defect's own relaxation in DD-RSH-CAM gained 0.04 eV at +2, 0.07 eV at +1, 0.03 eV at 0 and 0.06 eV at −1.", "The following capture's numbers are only for information, and aren't settled, since one of its two states isn't counted as stable. At a charge of −1 the defect can capture a hole from the valence-band top, which frees 1.98 eV. The atoms then rearrange, by 32.4 amu^½ Å in mass-weighted distance, and give 1.16 eV to phonons, so the emission peaks at 0.82 eV. Of that relaxation, 0.04 eV is the correction for the cell's size, mostly for the ions' polarisation beyond it. The motion and its forces are only those within the cell. An atom moves by 1.5 Å or more, even to the nearest copy of the final structure. Any error in DD-RSH-CAM's gap passes into these energies. So this capture's relaxation may include a step from one well to another, which one pair of parabolas doesn't describe, and no phonon energy, Huang–Rhys factor, barrier or width is given. This capture is at the level (0/−1), 1.98 eV above the valence-band top and 0.48 eV below the conduction-band bottom. That isn't among the levels above, since the state at a charge of 0 misses being stable by 0.08 eV where it comes nearest. In that state, with one unpaired electron and 55% of the atoms' spin on four As and two Ge, it has 4 Se at 2.41 to 2.70 Å. The guest has a host atom's site at a charge of −1 but not at 0, so the zero-phonon line and any relaxation energy include that rearrangement, which a capture may not bring about.", "Where Cu has a partly filled d or f shell, its levels are less sure, since its starting structures and spins come mostly from semilocal functionals, and a hybrid too can misplace such a shell."]}, "run_times": ["HSE06 single point, with a search for lower states, in our DFT code (48 atoms): 302 s on 8 vCPUs (Intel Xeon).", "HSE06 relaxation, with a search for lower states, in our DFT code, 6 runs (48 to 49 atoms): 194 to 1,169 s each on 8 vCPUs (AMD EPYC).", "HSE06 band edges of the host in our DFT code, 2 runs (24 atoms): 48 to 101 s each on 16 vCPUs (AMD EPYC, Intel Xeon).", "HSE06 relaxation of the host's own cell in our DFT code (24 atoms): 262 s on 8 vCPUs (Intel Xeon).", "DD-RSH-CAM single point, with a search for lower states, in our DFT code (48 atoms): 253 s on 8 vCPUs (AMD EPYC).", "DD-RSH-CAM relaxation, with a search for lower states, in our DFT code, 6 runs (48 to 49 atoms): 277 to 3,877 s each on 8 vCPUs (AMD EPYC, Intel Xeon).", "DD-RSH-CAM band edges of the host in our DFT code, 2 runs (24 atoms): 71 to 230 s each on 16 vCPUs (AMD EPYC, Intel Xeon).", "DD-RSH-CAM relaxation of the host's own cell in our DFT code (24 atoms): 362 s on 8 vCPUs (Intel Xeon).", "HSE06 relaxation, with a search for lower states, in our DFT code, 2 runs (49 atoms): 15 to 31 s each on one H100.", "HSE06 single point, with a search for lower states, in our DFT code (49 atoms): 16 s on one H100.", "DD-RSH-CAM relaxation, with a search for lower states, in our DFT code, 2 runs (49 atoms): 25 to 45 s each on one H100.", "DD-RSH-CAM single point, with a search for lower states, in our DFT code (49 atoms): 24 s on one H100.", "HSE06 single point of a reference in our DFT code (1 atoms): 14 s on 8 vCPUs (AMD EPYC).", "r²SCAN+rVV10 single point, with a search for lower states, in our DFT code, 3 runs (48 to 49 atoms): 36 to 70 s each on 8 vCPUs (AMD EPYC, AMD EPYC 9755).", "r²SCAN+rVV10 single point of a reference in our DFT code (1 atoms): 3 s on 8 vCPUs (AMD EPYC)."]}